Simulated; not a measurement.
{"formula": "LiTlS", "space_group": "P4/nmm", "property": "point defect", "of": {"defect": "interstitial Tl"}, "method": {"name": "r²SCAN+rVV10 supercell at one k-point, searched from several starting structures in PBEsol, corrected for its size, and set against HSE06's band edges", "program": "VASP 6.6.1, with our DFT code for the band edges and the permittivity, and pydefect 0.10.1 for the correction"}, "notes": ["Charges from +1 to −1 were calculated, in a supercell of 48 atoms whose images lie 11.1 Å apart. There, at one mean-value k-point, away from Γ, VASP relaxed eight defect structures with PBEsol, and then, with r²SCAN+rVV10, the best at each charge that the defect held. A relaxation stops, often at its first step in the second functional, once it is predicted to gain under 4 meV more in the first or 8 meV in the second, and that gain is counted. One that runs out of steps may have up to 50 meV left. The size correction (after Kumagai and Oba) uses a static permittivity of 12 to 83 by axis.", "Each charge's spin was chosen at a k-point that splits degenerate levels, and in PBEsol unless another came close there, so a higher one may be the true one. Only its likeliest places were calculated, so a lower one may have been missed. Only the nearest neighbours are listed, so longer bonds may be left out.", "The remaining notes are on the crystal's structure and ground state.", "The gap in r²SCAN+rVV10 is typically 20 to 30% too narrow, by our tests.", "With spin–orbit coupling a gap in r²SCAN+rVV10 is usually too narrow, so it needn't be nearer the real one than the gap without."], "caution": "Some of these results are doubtful; see the notes after them.", "values": {"host_band_gap_eV": 1.51, "stable_charges": [1, -1], "further_charges_may_be_stable": true, "transition_levels": [{"charges": "+1/-1", "above_valence_band_eV": 1.28, "below_conduction_band_eV": 0.23}], "formation_energy_with_fermi_level_at_valence_band_top_eV": {"+1": -0.04, "0": 1.26, "-1": 2.52}, "formation_energy_with_fermi_level_in_mid_gap_eV": 0.71, "growth_for_these_energies": {"favours_the_defect": "most", "chemical_potentials_from_elements_at_0_K_eV": {"Tl": 0.0}, "in_equilibrium_with": ["the phases into which the crystal would decompose, in its place", "elemental Tl"]}, "opposite_growth": {"chemical_potentials_from_elements_at_0_K_eV": {"Tl": -0.57}, "in_equilibrium_with": ["the phases into which the crystal would decompose, in its place", "solid Li₂S from the Materials Project", "solid Tl₂S from the Materials Project", "solid LiTlS₂ (structure by analogy)"], "adds_to_formation_energy_eV": 0.57}, "capture_of_a_carrier": {"charge_before": -1, "captures": "hole", "zero_phonon_line_eV": 1.26, "relaxation_energy_eV": 0.27, "mean_phonon_energy_meV": 16, "huang_rhys_factor": 16.3, "classical_barrier_to_nonradiative_capture_eV": 0.93, "emission_peak_if_radiative_eV": 1.0, "emission_width_at_300_K_eV": 0.28}}, "structure": {"origin_choice": 2, "cell": {"a": 3.919, "c": 8.35}, "sites": [["Li", "2a", 0.75, 0.25, 0], ["Tl", "2c", 0.25, 0.25, 0.3427], ["S", "2c", 0.25, 0.25, 0.8288]], "relaxed_in": "r²SCAN+rVV10", "starting_structure": "a calculated one, made by putting other elements into a structure from the Materials Project or the Crystallography Open Database and relaxing it with the learned potential PET-OMat"}, "ground_state": {"method": "r²SCAN+rVV10", "program": "our DFT code", "energy_above_hull_meV_per_atom": 34, "magnetic_order": "none"}, "notes_on_the_results": {"notes": ["Aligned by the mean electrostatic potential, HSE06's valence-band top lies 0.24 eV below r²SCAN+rVV10's, and its conduction-band bottom 0.06 eV above r²SCAN+rVV10's, whose gap is 1.21 eV with the supercell's settings. These values leave out spin–orbit coupling, which narrows the ground state's gap by 0.15 eV. Unless it is said below, a deep level stays put while those edges move, so its depth changes by that edge's shift.", "The level (+1/−1) takes more than one electron at once, but there the charge 0 lies 0.02 eV higher, so near that a negative U isn't shown.", "At a charge of +1, it has 2 S at 2.79 Å, 4 Tl at 2.94 to 3.15 Å and 1 Li at 3.32 Å, and one Tl atom has moved 1.3 Å away from it. At a charge of −1, it has 2 S at 2.77 Å, 4 Tl at 3.08 to 3.16 Å and 1 Li at 3.20 Å, and 2 Tl atoms have moved 1.2 Å away from it.", "These energies put the crystal 34 meV per atom above its competing phases of other formulas, so it is taken as level with them, which narrows the chemical potentials' range or fixes them.", "At a charge of −1 the defect can capture a hole from the valence-band top, which frees 1.26 eV. The atoms then move, by 5.6 amu^½ Å in mass-weighted distance, and give 0.27 eV to phonons, so the emission peaks at 1.00 eV. Of that relaxation, 0.14 eV is the correction for the cell's size, mostly for the ions' polarisation beyond it. The motion and its forces are only those within the cell. By the forces that set off that motion, the phonons' mean energy is 16 meV, and so the Huang–Rhys factor is 16. That makes the band 0.16 eV wide at half its height in the cold, and 0.28 eV at 300 K. The two states' parabolas cross 0.93 eV up, which is the classical barrier to capture without light. Any error in HSE06's gap passes into these energies. This capture is at the level (0/−1), 1.26 eV above the valence-band top and 0.25 eV below the conduction-band bottom. That isn't among the levels above, since the state at a charge of 0 misses being stable by 0.02 eV where it comes nearest. In that state, with one unpaired electron and 53% of the atoms' spin on five Tl, it has 2 S at 2.76 Å, 4 Tl at 3.01 to 3.17 Å and 1 Li at 3.22 Å, and 2 Tl atoms have moved 1.1 Å away from it. Stiff modes rule the phonons' mean energy, so the Huang–Rhys factor is a lower bound. In our tests in GaN, this method's emission peaks were 0.15 to 0.9 eV too low.", "With the Fermi level less than 0.04 eV above the valence-band top its energy is below zero, so it would form until it had pushed the Fermi level back."], "on_the_method": {"known_error": "This sort of defect wasn't checked systematically, but donors' levels deeper than 0.1 eV were 0.4 eV from measured ones on average, and anion vacancies' 0.6 eV; formation energies were 0.5 eV off for Schottky and Frenkel pairs, nearly all in halides, and a like calculation of neutral oxygen vacancies was 0.8 eV off."}}, "run_times": {"this_property": ["Our DFT code, r²SCAN single point, 2 runs (6 atoms): 5 s (64 k-points) and 7 s (294 k-points) on 4 vCPUs (Intel Xeon).", "Our DFT code, r²SCAN single point with band energies, 4 runs (6 atoms): from 5 s (64 k-points, bands at 20 k-points) to 8 s (64 k-points, bands at 64 k-points) on 4 vCPUs (Intel Xeon), summing to 24 s.", "Our DFT code, HSE06 single point with band energies (6 atoms, 128 k-points, bands at 4 k-points): 35 s on 16 vCPUs (Intel Xeon).", "Our DFT code, r²SCAN DFPT Γ-point phonons, permittivity and Born charges with their ground state (6 atoms, 128 k-points, further k-points of its own for the field's response): 31 s on 16 vCPUs (Intel Xeon).", "Our DFT code, r²SCAN DFPT Γ-point phonons with their ground state (6 atoms, 432 k-points): 33 s on 16 vCPUs (Intel Xeon).", "pydefect, finite-size charge corrections, 8 runs: 2 to 3 s each on 4 vCPUs (AMD EPYC), summing to 21 s.", "Its runs, timed or not, include those on the perfect crystal, and any on an element, but not those behind its hull of competing phases."]}}